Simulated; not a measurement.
{"formula": "Hg3CdS4", "space_group": "I-42m", "property": "effective masses", "method": {"name": "r²SCAN+rVV10 without spin–orbit coupling or phonons, as the bare bands' conductivity masses, averaged over each edge's carriers at 300 K", "program": "The DFT code and BoltzTraP2 26.3.1"}, "notes": ["A carrier's mass is the harmonic mean over directions.", "The distance to the next band is the least at one k-point, among the states within 0.1 eV of the edge.", "A density-of-states mass gives the effective density of states at 300 K, and can lie under the conductivity mass where a band isn't parabolic.", "Spin–orbit coupling splits a degenerate valence top, and can make the holes' density-of-states mass lighter.", "The remaining notes are on the crystal's structure and ground state.", "The ground state's two gaps alone don't show whether spin–orbit coupling has inverted the bands."], "caution": "Some of these results are doubtful; see the notes after them.", "structure": {"cell": {"a": 5.885, "c": 11.762}, "sites": [["Hg", "2a", 0, 0, 0], ["Hg", "4d", 0, 0.5, 0.25], ["Cd", "2b", 0, 0, 0.5], ["S", "8i", 0.2484, 0.2484, 0.3758]], "relaxed_in": "r²SCAN+rVV10", "starting_structure": "a calculated one from the Alexandria database"}, "values": {"electron_mass_mₑ": 0.042, "electron_masses_by_direction_mₑ": {"in the ab plane": 0.042, "along c": 0.042}, "electron_density_of_states_mass_mₑ": 0.034, "effective_density_of_conduction_states_at_300_K_per_cm3": 1.6e+17, "conduction_bottom_at": "Γ", "distance_to_the_next_conduction_band_eV": 3.28, "hole_mass_mₑ": 0.76, "hole_masses_by_direction_mₑ": {"in the ab plane": 0.76, "along c": 0.76}, "hole_density_of_states_mass_mₑ": 1.9, "effective_density_of_valence_states_at_300_K_per_cm3": 6.5e+19, "valence_top_at": "Γ", "distance_to_the_next_valence_band_eV": 0.0}, "ground_state": {"method": "r²SCAN+rVV10", "program": "dft", "energy_above_hull_meV_per_atom": 35, "magnetic_order": "none"}, "notes_on_the_results": {"notes": ["Three bands meet at the valence top.", "The gap of these bands, 0.20 eV, is well under HSE06's with spin–orbit coupling, 0.80, so a light band's mass is probably too light.", "The remaining notes are on the crystal's structure and ground state.", "In r²SCAN+rVV10, a gap as narrow as this crystal's is often half the real one, or less."], "on_the_method": {"known_error": "These bands' gap is far from HSE06's, which our tests don't cover, and a light band's mass can then be off by a factor of two or more."}}, "run_times": {"this_property": ["r²SCAN+rVV10 single point with band energies (8 atoms, 147 k-points, bands at 30 k-points): 32 s on 4 vCPUs (Intel Xeon).", "r²SCAN+rVV10 single point with band energies, 5 runs (8 atoms, 147 k-points): from 9 s (bands at 97 k-points) to 27 s (bands at 252 k-points) on 16 vCPUs, summing to 87 s.", "BoltzTraP2, band interpolation and Boltzmann transport (8 atoms, 4 bands, 619 irreducible k-points): 12 s on 4 vCPUs (Intel Xeon).", "Together these used 26 vCPU-minutes."]}}